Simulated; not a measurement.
{"capacitor": "A film of polar (Pca2₁) ZrO₂ (001), 8 cation planes thick, at the polar bulk's lattice, between W-ended WN(0001) electrodes", "model": "It's a periodic stack at 0 K, which starts as one domain with abrupt, coherent interfaces, though the search may move their outermost anions. One slab of the electrode joins the film's top to the next image's bottom, which shorts the capacitor. The cell's area is 26.7 Å², each plane has 2 of the film's cations, and the electrodes are strained onto it. Unless a change is named, the film starts stoichiometric, with each face ending in half of a plane of O, one for each outermost cation. Polarisation is counted from the cubic fluorite's, with every O kept between its two planes of cations.", "method": "Plane-wave PAW DFT in VASP 6.6.1 at 520 eV, with 6 irreducible k-points, Gaussian smearing of 0.15 eV and no spin. For each face the learned potential PET-MAD proposed structures, from a basin-hopping search of the registry and the outermost atoms' places, at one orientation of the electrode. Where it found several low ones, they were ranked by three DFT steps each, in a film of 6 cation planes whose middle was held as in the bulk. The whole stack's atoms and its third cell vector were then relaxed in r²SCAN+rVV10, with PET-MAD proposing the steps. Every other method is a single point on that structure. A barrier is the distance from the Fermi level to the film's band edge, extrapolated to its outermost cations along the straight line of the electrostatic potential at its middle's atoms, whose slope is the field. In a polar (001) fluorite that line is fitted with a tail from each face, which falls to 31% a plane, so its field is the one that the middle would have without the faces' distortions. r²SCAN+rVV10's edges are those of a crystal that repeats the film's middle, on a Γ-centred mesh and without spin–orbit coupling. Each other method's edges are those, moved by its difference from r²SCAN+rVV10 in the bulk. r²SCAN+rVV10, PBEsol, LDA and RPBE, whose gaps are too small, are each self-consistent in the whole stack, as is TASK, whose gap is wider. The values with HSE06's edges keep r²SCAN+rVV10's potential and Fermi level in the stack. The polarisation is the Berry phase of the crystal that repeats the middle, and the displacement field adds the electrons' response to the film's field, by PBEsol's optical permittivity. A layer's offset is null where it lacks a fifth or more of the bulk's anions. A contact is a pair within 1.2 times the sum of its covalent radii, and isn't a bond where anions lie between two metals.", "known_errors": "These ideal interfaces miss our marks against measured ones, which are rough, oxidised and full of defects. Our 52 barriers with HSE06's edges are a mean of 0.6 eV (28%) off, counting three that we couldn't calculate as wholly wrong, and their changes between electrodes 0.47 eV (94%), with 71% of signs right. In GaN the Fermi level always came out too near the valence band, by up to 1.2 eV. In our own tests, HSE06 in the whole stack differed from its edges alone by a mean of 0.15 eV, and by up to 0.7 (25%). An electrode twice as thick moved two stacks' barriers by up to 0.07 eV (3%), and Quantum ESPRESSO matched VASP's PBEsol barriers to a mean of 0.01 eV (under 1%). The barriers' changes on switching also miss our mark. Eight are a mean of 0.7 eV (130%) from measured ones, which is worse than guessing no change. SrRuO₃'s screening length on BaTiO₃ is 2.1 and 3.4 times two measured ones. An electrode twice as thick moved two stacks' changes by 0.05 eV (14 and 10%). Faces of nearly the same energy can have very different barriers, and the search can miss a lower one. Between HfO₂, Hf₀.₅Zr₀.₅O₂ and ZrO₂ on one electrode, beyond the usual shift between those films, 30% of the barriers differed by over 0.25 eV (14% of their mean), and the worst by 2.5 eV, which can reverse the change on switching. So such a difference may come from the face that was found, and not from the film or electrode.", "numerical_checks": "The relaxation took 10 DFT points, and left a largest force of 0.035 eV/Å. With the faces' tails fitted, r²SCAN+rVV10's voltage across the film, as the top's barrier less the bottom's, is 0.21 V, where a plain line gives -0.02. A single point with spin ended with moments of up to 0.24 µB, on W, and an energy 0.012 eV a cell lower. A finer k-mesh moves PBEsol's barriers by up to 0.015 eV (0.4% of its gap), and the voltage across the film from 0.201 to 0.191 V (by 5%). Spin moves r²SCAN+rVV10's barriers by up to 0.049 eV (1.1% of its gap), and the voltage across the film from 0.213 to 0.167 V (by 21%).", "doubts": ["The electrode is strained by up to 6.8%."], "the_film's_bulk": {"lattice": "stress-free", "atoms_in_its_cell": 12, "that_cell's_r²SCAN+rVV10_edges_A": [5.269, 5.059, 5.081], "angles_deg": [90.0, 90.0, 90.0], "gaps_eV": {"r²SCAN+rVV10": 4.39, "PBEsol": 3.83, "LDA": 3.79, "RPBE": 3.93, "TASK": 5.1, "HSE06": 5.53}, "the_polar_phase's_r²SCAN+rVV10_polarisation_across_the_film_uC_per_cm2": 54.3, "its_PBEsol_optical_permittivity": 5.43}, "the_electrodes": {"crystal": "NiAs-type WN", "face": "W-ended WN(0001)", "r²SCAN+rVV10_bulk_a_b_c_A": [2.826, 2.826, 5.783], "principal_strains_to_fit_the_film_percent": [3.3, -6.8], "atomic_planes": 9, "atoms_in_its_first_plane": {"W": 4}}, "on_switching": {"about": "The downward state is the upward one inverted. Each polarity has its own lowest interfaces, so these include any change in their bonding or registry, which a real electrode may not follow. The effective screening length is ε₀ times the barrier's change over the displacement field's, and is negative where that bonding outweighs the imperfect screening."}, "polarised_upwards": {"outcome": "It stays polar, with 101% of the bulk's polarisation across its middle.", "between_the_outermost_cation_planes_A": 17.75, "barriers_at_the_bottom_and_top_eV": {"HSE06's edges on r²SCAN+rVV10's line-up": {"for_electrons": [2.29, 2.5], "for_holes": [3.29, 3.07]}, "r²SCAN+rVV10": {"for_electrons": [1.88, 2.09], "for_holes": [2.56, 2.35]}, "PBEsol": {"for_electrons": [1.61, 1.81], "for_holes": [2.26, 2.06]}, "LDA": {"for_electrons": [1.57, 1.77], "for_holes": [2.26, 2.06]}, "RPBE": {"for_electrons": [1.66, 1.88], "for_holes": [2.31, 2.09]}, "TASK": {"for_electrons": [2.22, 2.44], "for_holes": [2.92, 2.7]}, "PBEsol_on_a_finer_k-mesh": {"for_electrons": [1.61, 1.8], "for_holes": [2.27, 2.07]}, "r²SCAN+rVV10_with_spin": {"for_electrons": [1.87, 2.04], "for_holes": [2.56, 2.4]}}, "r²SCAN+rVV10_in_the_middle": {"upward_polarisation_of_its_structure_at_no_field_uC_per_cm2": 55.0, "upward_displacement_field_uC_per_cm2": 55.6, "strain_across_the_film_percent": -0.2}, "r²SCAN+rVV10_cation_planes_from_the_bottom": {"height_A": [0.0, 2.52, 5.08, 7.62, 10.15, 12.69, 15.2, 17.75], "cations'_offset_above_their_layer's_anions_A": [null, 0.26, 0.29, 0.29, 0.3, 0.3, 0.3, null], "that_offset_in_the_bulk_A": [0.29, 0.29, 0.29, 0.29, 0.29, 0.29, 0.29, 0.29], "states_at_the_Fermi_level_per_eV_and_cation": [0.034, 0.0022, 9.9e-05, 8e-06, 4.4e-05, 0.00034, 0.0061, 0.13], "cations'_mean_Bader_charge_e": [2.5, 2.67, 2.68, 2.68, 2.68, 2.68, 2.68, 2.33]}, "r²SCAN+rVV10_interfaces": {"bottom": {"outermost_cations_to_the_electrode's_first_plane_A": 2.91, "that_plane's_buckling_A": 0.14, "outermost_non-metals'_heights_beyond_those_cations_A": {"O": [1.19, 1.23]}, "contacts_from_the_film_to_the_electrode": [{"pair": "O–W", "per_nm2": 15.0, "shortest_and_mean_A": [2.1, 2.14]}, {"pair": "Zr–W", "per_nm2": 30.0, "shortest_and_mean_A": [3.16, 3.51]}], "the_film_is_reconstructed_here": "Its atoms under the outermost cations lie up to 0.5 Å from the bulk's sites.", "Bader_charge_of_the_electrode's_nearer_half_e_per_nm2": 2.54, "outermost_non-metals'_mean_Bader_charges_e": {"O": -1.24}, "search": "PET-MAD relaxed 192 structures, and DFT tried 4. In J/m² over the chosen one they had 0.03, 0.04, 0.17, 0.00 in r²SCAN+rVV10, roughly, and -0.16, -0.12, -0.06, 0.00 on PET-MAD."}, "top": {"outermost_cations_to_the_electrode's_first_plane_A": 2.62, "that_plane's_buckling_A": 0.12, "outermost_non-metals'_heights_beyond_those_cations_A": {"O": [0.53, 0.55]}, "contacts_from_the_film_to_the_electrode": [{"pair": "O–W", "per_nm2": 7.5, "shortest_and_mean_A": [2.03, 2.04]}, {"pair": "Zr–W", "per_nm2": 37.5, "shortest_and_mean_A": [2.9, 3.43]}], "Bader_charge_of_the_electrode's_nearer_half_e_per_nm2": -0.34, "outermost_non-metals'_mean_Bader_charges_e": {"O": -1.24}, "search": "PET-MAD relaxed 192 structures, and DFT tried 4. In J/m² over the chosen one they had 0.00, 0.74, 0.84, 0.77 in r²SCAN+rVV10, roughly, and 0.00, 0.23, 0.30, 0.30 on PET-MAD."}}, "r²SCAN+rVV10_structure": {"formula": "O32Zr16W20N16", "cell_A": [[0.0, 5.059, 0.0], [-5.269, 0.0, 0.0], [-0.284, -2.011, 34.992]], "atoms_x_y_z_A": "N -2.11 2.39 -7.40; N -4.75 2.39 -7.38; N -0.79 4.91 -7.21; N -3.43 4.93 -7.21; W -4.76 0.86 -5.87; W -3.41 3.23 -5.86; W -2.11 0.83 -5.82; W -0.82 3.23 -5.82; N -4.77 4.22 -4.41; N -2.10 4.21 -4.35; N -3.41 1.70 -4.32; N -0.82 1.69 -4.26; W -4.76 0.75 -2.98; W -3.44 3.30 -2.97; W -2.17 0.78 -2.84; W -0.72 3.34 -2.84; O -3.61 0.71 -1.23; O -4.56 3.24 -1.19; Zr -2.88 2.38 0.00; Zr -0.02 4.91 0.00; O -1.76 0.86 0.72; O -1.16 3.46 1.02; O -4.39 1.36 1.04; O -3.79 3.86 1.20; Zr -2.56 5.05 2.50; Zr -5.17 2.62 2.55; O -0.80 0.97 3.28; O -3.40 1.61 3.35; O -1.52 3.66 3.71; O -4.14 4.02 3.76; Zr -0.22 5.04 5.07; Zr -2.85 2.67 5.09; O -4.62 1.68 5.79; O -1.98 0.98 5.80; O -1.27 3.66 6.31; O -3.91 4.05 6.32; Zr -2.52 5.04 7.62; Zr -5.16 2.68 7.62; O -3.38 1.69 8.30; O -0.74 0.97 8.31; O -1.46 3.66 8.87; O -4.10 4.05 8.88; Zr -2.85 2.68 10.15; Zr -0.22 5.04 10.15; O -4.64 1.70 10.82; O -2.01 0.95 10.82; O -3.92 4.06 11.42; O -1.29 3.65 11.42; Zr -2.52 5.03 12.69; Zr -5.15 2.68 12.69; O -0.71 0.93 13.31; O -3.35 1.73 13.32; O -4.08 4.07 13.97; O -1.44 3.64 13.97; Zr -2.88 2.67 15.20; Zr -0.24 5.04 15.21; O -2.04 0.92 15.77; O -4.67 1.73 15.78; O -3.99 4.08 16.57; O -1.36 3.64 16.57; Zr -5.14 2.73 17.74; Zr -2.51 5.00 17.76; O -1.02 1.18 18.28; O -3.67 1.46 18.30; W -1.08 1.28 20.32; W -3.72 1.33 20.34; W -2.42 3.81 20.40; W -5.04 3.83 20.44; N -2.40 0.40 21.74; N -5.03 0.44 21.75; N -1.08 2.87 21.85; N -3.72 2.88 21.87; W -5.04 3.89 23.29; W -2.40 3.90 23.30; W -3.71 1.22 23.30; W -1.09 1.24 23.30; N -5.04 2.22 24.66; N -2.40 2.22 24.67; N -3.72 4.74 24.84; N -1.09 4.74 24.84; W -3.72 1.39 26.22; W -5.03 3.73 26.22; W -2.39 3.73 26.23; W -1.07 1.38 26.23"}}, "run_times": ["r²SCAN+rVV10 relaxation of the film's bulk crystal in VASP (12 atoms): 608 s on 32 vCPUs (AMD EPYC).", "r²SCAN+rVV10, PBEsol, LDA, RPBE, TASK band edges of the film's bulk crystal in VASP (12 atoms): 92 s on 32 vCPUs (AMD EPYC).", "HSE06 band edges of the film's bulk crystal in VASP (12 atoms): 2,387 s on 32 vCPUs (AMD EPYC).", "r²SCAN+rVV10 Berry phases and PBEsol optical permittivity of the film's bulk crystal in VASP (12 atoms): 736 s on 32 vCPUs (AMD EPYC).", "r²SCAN+rVV10 relaxation of an electrode's bulk crystal in VASP (4 atoms): 289 s on 16 vCPUs (Intel Xeon).", "search for an interface's structure with the learned potential PET-MAD, 2 runs (60 atoms): 301 to 330 s each on 32 vCPUs (AMD EPYC).", "first relaxation of a capacitor with the learned potential PET-MAD, 8 runs (72 to 84 atoms): 13 to 24 s each on 8 vCPUs (AMD EPYC, Intel Xeon).", "r²SCAN+rVV10 relaxation of a capacitor in VASP, with steps from PET-MAD, 8 runs (72 to 84 atoms): 678 to 3,001 s each on 32 vCPUs (AMD EPYC, Intel Xeon).", "r²SCAN+rVV10 single point of a capacitor in VASP, with Bader charges by critic2 (84 atoms): 502 s on 32 vCPUs (AMD EPYC).", "PBEsol, LDA, RPBE single points of a capacitor in VASP (84 atoms): 583 s on 32 vCPUs (AMD EPYC).", "PBEsol single point of a capacitor in VASP (84 atoms): 487 s on 32 vCPUs (AMD EPYC).", "r²SCAN+rVV10 single point of a capacitor with spin in VASP (84 atoms): 1,461 s on 32 vCPUs (AMD EPYC).", "TASK single point of a capacitor in VASP (84 atoms): 556 s on 32 vCPUs (Intel Xeon).", "r²SCAN+rVV10 band edges and Berry phase of a crystal that repeats the film's middle in VASP (12 atoms): 121 s on 32 vCPUs (AMD EPYC)."]}